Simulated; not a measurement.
{"formula": "C10H14N2NiO6", "space_group": "P2_1", "property": "electric field gradients and quadrupole couplings", "method": {"name": "r²SCAN+rVV10", "program": "our DFT code", "known_error": "In our tests on 74 crystals, none a known magnet or with a U, 83 quadrupole couplings lay typically 10% from the measured ones, but small ones can be far off, and in four salts with nearly degenerate d orbitals Fe's Mössbauer splittings were mostly 1.6 to 3 times too large."}, "notes": ["The gradients are for atoms at rest. Vzz is the tensor's principal value of largest size. A coupling is the size of eQVzz/h, for the isotope's tabulated quadrupole moment Q (Stone, IAEA, INDC(NDS)-0833, 2021). A site's number counts its element's sites in the structure's order.", "The gradient at Ni is less sure than the known error says. In our repeats of gradients over 0.3 × 10²¹ V/m² that passed our other checks, our DFT code's and VASP's sizes differed by over a quarter at 17 of 48 sites of Ni and 12 of 44 of Ir, against 4% of all others.", "The gradients are those of the magnetic state, whose order, uneven filling of the orbitals or slight distortion can give a site a gradient or an asymmetry that the structure's symmetry forbids. Where it makes a site's atoms differ, the largest is given. An NQR line leaves out the hyperfine field of that order, which would split it.", "Our tests had no ²H, and no ¹⁴N in a molecule. Where water or a CH₃, NH₃ or NH₄ group turns, a measured coupling is an average, and can be far smaller.", "The remaining notes are on the crystal's structure and ground state.", "Without a U, the gap in r²SCAN+rVV10 of a compound with moments on an open d shell can be several times too narrow.", "r²SCAN+rVV10 can choose the wrong magnetic order, or give one to a crystal that really has none."], "caution": "Some of these results are doubtful; see the notes after them.", "values": {"sites": {"N1": {"Vzz_1e21_V_per_m2": -8.0, "asymmetry": 0.4, "Vzz_axis": "at 66° to the line to its nearest atom, an H", "isotope": "14N", "quadrupole_coupling_size_MHz": 3.96, "highest_NQR_line_MHz": 3.36}, "N2": {"Vzz_1e21_V_per_m2": -6.93, "asymmetry": 0.18, "Vzz_axis": "at 59° to its shortest bond (to C)", "isotope": "14N", "quadrupole_coupling_size_MHz": 3.43, "highest_NQR_line_MHz": 2.72}, "H1": {"Vzz_1e21_V_per_m2": 2.61, "asymmetry": 0.06, "isotope": "2H", "quadrupole_coupling_size_MHz": 0.181, "highest_NQR_line_MHz": 0.138}, "H2": {"Vzz_1e21_V_per_m2": 2.71, "asymmetry": 0.06, "isotope": "2H", "quadrupole_coupling_size_MHz": 0.187, "highest_NQR_line_MHz": 0.143}, "H3": {"Vzz_1e21_V_per_m2": 2.96, "asymmetry": 0.15, "isotope": "2H", "quadrupole_coupling_size_MHz": 0.205, "highest_NQR_line_MHz": 0.161}, "H4": {"Vzz_1e21_V_per_m2": 2.69, "asymmetry": 0.04, "isotope": "2H", "quadrupole_coupling_size_MHz": 0.186, "highest_NQR_line_MHz": 0.141}, "H5": {"Vzz_1e21_V_per_m2": 2.7, "asymmetry": 0.07, "isotope": "2H", "quadrupole_coupling_size_MHz": 0.186, "highest_NQR_line_MHz": 0.143}, "H6": {"Vzz_1e21_V_per_m2": 2.8, "asymmetry": 0.07, "isotope": "2H", "quadrupole_coupling_size_MHz": 0.193, "highest_NQR_line_MHz": 0.149}, "H7": {"Vzz_1e21_V_per_m2": 2.74, "asymmetry": 0.08, "isotope": "2H", "quadrupole_coupling_size_MHz": 0.189, "highest_NQR_line_MHz": 0.145}, "H8": {"Vzz_1e21_V_per_m2": 2.61, "asymmetry": 0.04, "isotope": "2H", "quadrupole_coupling_size_MHz": 0.181, "highest_NQR_line_MHz": 0.137}, "H9": {"Vzz_1e21_V_per_m2": 2.97, "asymmetry": 0.14, "isotope": "2H", "quadrupole_coupling_size_MHz": 0.205, "highest_NQR_line_MHz": 0.161}, "H10": {"Vzz_1e21_V_per_m2": 2.73, "asymmetry": 0.08, "isotope": "2H", "quadrupole_coupling_size_MHz": 0.189, "highest_NQR_line_MHz": 0.145}, "H11": {"Vzz_1e21_V_per_m2": 2.86, "asymmetry": 0.07, "isotope": "2H", "quadrupole_coupling_size_MHz": 0.198, "highest_NQR_line_MHz": 0.152}, "H12": {"Vzz_1e21_V_per_m2": 3.95, "asymmetry": 0.09, "isotope": "2H", "quadrupole_coupling_size_MHz": 0.273, "highest_NQR_line_MHz": 0.211}, "H13": {"Vzz_1e21_V_per_m2": 3.41, "asymmetry": 0.13, "isotope": "2H", "quadrupole_coupling_size_MHz": 0.235, "highest_NQR_line_MHz": 0.184}, "H14": {"Vzz_1e21_V_per_m2": 3.09, "asymmetry": 0.1, "isotope": "2H", "quadrupole_coupling_size_MHz": 0.213, "highest_NQR_line_MHz": 0.165}, "Ni": {"Vzz_1e21_V_per_m2": -4.66, "asymmetry": 0.04, "isotope": "61Ni", "quadrupole_coupling_size_MHz": 18.2, "highest_NQR_line_MHz": 9.12}, "C1": {"Vzz_1e21_V_per_m2": 3.84, "asymmetry": 0.33}, "C2": {"Vzz_1e21_V_per_m2": 1.15, "asymmetry": 0.71}, "C3": {"Vzz_1e21_V_per_m2": 3.82, "asymmetry": 0.17}, "C4": {"Vzz_1e21_V_per_m2": 2.52, "asymmetry": 0.56}, "C5": {"Vzz_1e21_V_per_m2": 3.11, "asymmetry": 0.77}, "C6": {"Vzz_1e21_V_per_m2": 2.84, "asymmetry": 0.04}, "C7": {"Vzz_1e21_V_per_m2": 2.17, "asymmetry": 0.24}, "C8": {"Vzz_1e21_V_per_m2": 3.28, "asymmetry": 0.8}, "C9": {"Vzz_1e21_V_per_m2": 2.71, "asymmetry": 0.18}, "C10": {"Vzz_1e21_V_per_m2": 3.91, "asymmetry": 0.48}, "O1": {"Vzz_1e21_V_per_m2": -11.7, "asymmetry": 0.68, "isotope": "17O", "quadrupole_coupling_size_MHz": 7.27, "highest_NQR_line_MHz": 2.03}, "O2": {"Vzz_1e21_V_per_m2": -12.2, "asymmetry": 0.79, "isotope": "17O", "quadrupole_coupling_size_MHz": 7.57, "highest_NQR_line_MHz": 2.07}, "O3": {"Vzz_1e21_V_per_m2": -12.0, "asymmetry": 0.72, "isotope": "17O", "quadrupole_coupling_size_MHz": 7.41, "highest_NQR_line_MHz": 2.05}, "O4": {"Vzz_1e21_V_per_m2": 9.93, "asymmetry": 0.87, "isotope": "17O", "quadrupole_coupling_size_MHz": 6.15, "highest_NQR_line_MHz": 1.66}, "O5": {"Vzz_1e21_V_per_m2": -13.3, "asymmetry": 0.87, "isotope": "17O", "quadrupole_coupling_size_MHz": 8.21, "highest_NQR_line_MHz": 2.22}, "O6": {"Vzz_1e21_V_per_m2": -14.2, "asymmetry": 0.2, "isotope": "17O", "quadrupole_coupling_size_MHz": 8.82, "highest_NQR_line_MHz": 2.62}}}, "structure": {"cell": {"a": 5.913, "b": 11.79, "c": 9.178, "beta": 96.79}, "sites": [["N", "2a", 0.0263, 0, 0.1958], ["N", "2a", 0.0669, 0.032, 0.7519], ["H", "2a", 0.0449, 0.6649, 0.7429], ["H", "2a", 0.0603, 0.2762, 0.7388], ["H", "2a", 0.1365, 0.4724, 0.7973], ["H", "2a", 0.1892, 0.723, 0.2014], ["H", "2a", 0.2462, 0.1313, 0.2742], ["H", "2a", 0.2406, 0.4519, 0.3028], ["H", "2a", 0.248, 0.4837, 0.5713], ["H", "2a", 0.2413, 0.8998, 0.3478], ["H", "2a", 0.3178, 0.6473, -0.0122], ["H", "2a", 0.3773, 0.1135, 0.7861], ["H", "2a", 0.3993, 0.1515, 0.5225], ["H", "2a", 0.3844, 0.8234, 0.8987], ["H", "2a", 0.4278, 0.2322, 0.098], ["H", "2a", 0.4024, 0.5258, 0.03], ["Ni", "2a", 0.0392, 0.0242, 0.9711], ["C", "2a", 0.0641, 0.2828, 0.9666], ["C", "2a", 0.0664, 0.7923, 0.1861], ["C", "2a", 0.0747, 0.0731, 0.4527], ["C", "2a", 0.079, 0.0985, 0.2921], ["C", "2a", 0.1033, 0.4963, 0.347], ["C", "2a", 0.1063, 0.5151, 0.4962], ["C", "2a", 0.184, 0.9046, 0.23], ["C", "2a", 0.243, 0.0856, 0.7034], ["C", "2a", 0.2532, 0.1071, 0.5559], ["C", "2a", 0.3971, 0.9202, 0.1526], ["O", "2a", 0.0885, 0.3652, 0.0535], ["O", "2a", 0.1581, 0.188, 0.001], ["O", "2a", 0.2909, 0.5833, 0.0538], ["O", "2a", 0.3636, 0.962, 0.0222], ["O", "2a", 0.4096, 0.7453, 0.871], ["O", "2a", 0.416, 0.39, 0.7851]], "relaxed_in": "r²SCAN+rVV10", "starting_structure": "a measured one from the Crystallography Open Database"}, "ground_state": {"method": "r²SCAN+rVV10", "program": "our DFT code", "energy_above_hull_meV_per_atom": 136, "magnetic_order": "antiferromagnetic"}, "notes_on_the_results": {"notes": ["By Löwdin's projections, N1's p orbital along the axis of Vzz holds 1.66 electrons, and the two across it 1.21 each on average; N2's p orbital along the axis of Vzz holds 1.56 electrons, and the two across it 1.19 each on average. These counts move charge from anions to cations, so they compare only between sites with like neighbours, and to about 0.03 electron. In our tests such counts followed large changes of a gradient, but not always those of about 10%.", "Where the asymmetry is near 1, Vzz's sign and axis say little."]}, "run_times": {"this_property": ["Our DFT code, r²SCAN+rVV10 single point with electric field gradients (66 atoms, 60 k-points, spin-polarised): 2.1 min on 16 vCPUs (AMD EPYC).", "Our DFT code, r²SCAN+rVV10 single point (66 atoms, 60 k-points, spin-polarised): 4.2 min on 16 vCPUs (AMD EPYC).", "Together these used 1.7 vCPU-hours."]}}